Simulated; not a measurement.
{"formula": "BaAgAlGe2", "space_group": "I-4m2", "property": "relaxed structure and formation energy", "method": {"name": "r²SCAN", "program": "dft", "known_error": "On alloys and other crystals with few anions or none in our tests, it missed measured formation enthalpies by 0.05 eV per atom and volumes by 1.5% on average. Its competing phases and elements may have used any of our builds. Put on one zero, their energies agreed within 0.13 meV per atom in nine of ten, but about one magnetic run in fifty ended in another state."}, "notes": ["A learned potential took the relaxation's first steps, and DFT finished it. No distortion of lower symmetry was looked for, except any that an order of spins or orbitals brings, so the crystal may be unstable against one.", "The hull is built from a list of measured and predicted phases of these elements, in the same method. Most of those were relaxed by a learned potential and then loosely by DFT, which in a few left the potential's cell as it was.", "In our tests the cohesive energies of 22 transition metals missed by 0.4 eV per atom on average, and a compound carries its elements' errors in proportion.", "The states at the Fermi level are averaged over about 0.1 eV.", "The formation energy is relative to bcc Ba, fcc Ag, fcc Al and diamond Ge.", "Our list of phases has no other structure of this formula, so none was compared."], "structure": {"cell": {"a": 4.563, "c": 10.893}, "sites": [["Ba", "2a", 0, 0, 0], ["Ag", "2c", 0, 0.5, 0.25], ["Al", "2d", 0, 0.5, 0.75], ["Ge", "4e", 0, 0, 0.38]], "relaxed_in": "r²SCAN", "before_relaxation": {"source": "a calculated one from the Alexandria database", "space_group": "I-4m2", "cell": {"a": 4.576, "c": 11.111}, "sites": [["Ba", "2a", 0, 0, 0], ["Ag", "2c", 0, 0.5, 0.25], ["Al", "2d", 0, 0.5, 0.75], ["Ge", "4e", 0, 0, 0.38]]}}, "values": {"formation_energy_eV_per_atom": -0.381, "energy_above_hull_meV_per_atom": 57, "cohesive_energy_eV_per_atom": 3.63, "band_gap_eV": 0.0, "states_at_fermi_level_per_eV_per_atom": 0.21, "unenhanced_sommerfeld_coefficient_mJ_per_K2_per_mol_of_atoms": 0.5, "density_g_per_cm3": 6.11, "volume_Å3_per_atom": 22.68, "magnetic_order": "none", "dimensions_of_bonding": 3, "is_polar": false, "nearest_neighbours_Å": {"Ge–Ge": 2.61, "Ag–Ge": 2.69, "Al–Ge": 2.69, "Ba–Ge": 3.48}, "neighbours": {"Ba": "8 Ge at 3.48 Å, 4 Ag at 3.55 Å and 4 Al at 3.55 Å [2 more Ge at 4.14 Å]", "Ag": "4 Ge at 2.69 Å, 4 Al at 3.23 Å and 4 Ba at 3.55 Å", "Al": "4 Ge at 2.69 Å, 4 Ag at 3.23 Å and 4 Ba at 3.55 Å", "Ge": "1 Ge at 2.61 Å, 2 Ag at 2.69 Å, 2 Al at 2.69 Å and 4 Ba at 3.48 Å [1 more Ba at 4.14 Å]"}, "lowest_mixture_of_other_formulas": [{"formula": "BaGe2", "space_group": "Pnma", "share_of_atoms": 0.375, "formation_energy_eV_per_atom": -0.631, "structure_is_from": "the Materials Project"}, {"formula": "BaAl2Ge2", "space_group": "Pnma", "share_of_atoms": 0.375, "formation_energy_eV_per_atom": -0.495, "structure_is_from": "the Materials Project"}, {"formula": "Ag4Al", "space_group": "P2_13", "share_of_atoms": 0.25, "formation_energy_eV_per_atom": -0.062, "structure_is_by_analogy": true}], "energy_above_that_mixture_meV_per_atom": 57}, "notes_on_the_results": {"notes": ["No moments survive from a start with parallel spins.", "Its electrons could fill whole bands, but these overlap the next by at least 0.78 eV."]}, "run_times": {"relaxation_and_ground_state": ["The learned potential PET-MAD, first guess at the structure, which DFT may not use (5 atoms): 12 s on 4 vCPUs (AMD EPYC).", "r²SCAN single point, 4 runs (5 atoms): from 6 s (288 k-points, light settings) to 16 s (864 k-points) on 4 vCPUs (AMD EPYC), summing to 38 s.", "r²SCAN relaxation (5 atoms, 400 k-points, 6 steps): 17 s on 4 vCPUs (AMD EPYC).", "r²SCAN relaxation (5 atoms, 864 k-points, 5 steps): 12 s on 16 vCPUs (AMD EPYC).", "r²SCAN single point with band energies (5 atoms, 400 k-points, bands at 184 k-points): 23 s on 4 vCPUs (AMD EPYC).", "Together these used 9.2 vCPU-minutes."]}}